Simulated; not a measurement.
{"step": "HMe-amd* → Me-amd* + H*", "abbreviations": {"HMe-amd": "N,N'-dimethylacetamidine, C4H10N2", "Me-amd": "N,N'-dimethylacetamidinate, C4H9N2"}, "face": "NiSi(010)", "about": "Part of a network of reactions for the thermal atomic layer deposition of NiSi on itself. The slab was cut from the crystal at rev-vdW-DF2's lattice (a = 5.156, b = 3.364, c = 5.600 Å), and is 6.7 Å thick, with its lowest 40% of atoms held and Ni and Si outermost. In rev-vdW-DF2 its surface energy is 16% above that of the lowest face that was tried, (111), at chemical potentials midway between those of the film's equilibria with its two neighbouring solids. In rev-vdW-DF2's tests of this slab with Cl, CO and an adatom, a finer k-mesh than the energies' moved an energy of adsorption by up to 0.01 eV (0.9%), a wider cell (where the site was the same) by 0.05 eV (3.9%), and more held layers by 0.03 eV (2.3%), where the percentages are of those energies' mean size. Large adsorbates in the wide cell also shift the top atoms sideways, by up to 0.5 Å, which those tests don't cover. ", "method": "Plane-wave PAW DFT in our DFT code. rev-vdW-DF2 made the structures and vibrations, from starts that learned potentials proposed, and r²SCAN+rVV10, optB88-vdW and RPBE are single points on those structures. optB88-vdW is close kin to rev-vdW-DF2, so their agreement shows little, and RPBE has no dispersion, so it binds large fragments too weakly. A star marks what is adsorbed. Each fragment is alone in its cell on a clean face, where a film that grows is crowded and rough. Energies are electronic, with no zero-point energy unless they say so. The slab is Ni40Si40, with its lowest 32 atoms held, in a cell of 1.16 nm² by 25 Å, with a dipole correction. Its k-mesh is 2×2 shifted for structures and 3×3 shifted for energies, which are extrapolated from a Gaussian smearing of 0.2 eV. Each energy had a search for lower electronic states. rev-vdW-DF2's also tested for a magnet, and the other methods have spin only where it found one. Wavenumbers are with the slab held still, so by the reduced mass the stretch of a bond to one of its atoms is too low, by up to about half where that atom is much the lighter. Reactants and products are each at their lowest found, and apart, from runs that aren't among those timed here. Free molecules and solids were relaxed in rev-vdW-DF2 too, in cells and meshes of their own, and each method has one cutoff for them and the slab. Atoms count as bonded within 1.22 times the sum of their covalent radii plus 0.1 Å, and hollows of different stacking aren't told apart.", "search": "The learned potential PET-MAD began 18 scans and 40 guesses with the bonds half made, and refined the lowest, which it also tried at 24 other places. Another learned potential climbed from 32 copies of the lowest tops. DFT tried 4 of the lowest paths, and a lower one may exist. Moves between sites and conformers are taken to be faster than the step. One calculator jumped between all these structures, which is the likely cause of any warning on its trajectory's energy.", "known_errors": ["Against 15 barriers of small molecules on Ru, Rh, Ir and NiAl, derived from measurements (three are those of functionals that match molecular beams, one of them RPBE), the mean absolute error was 0.41 eV (46% of the mean size) in rev-vdW-DF2, 0.50 (55%) in r²SCAN+rVV10, 0.35 (39%) in optB88-vdW and 0.16 (18%) in RPBE. On average rev-vdW-DF2 put the 7 from the gas 0.56 eV (77%) too low, the 5 splittings on the surface 0.29 eV (31%) too low and the 3 recombinations 0.28 eV (22%) too high. In rev-vdW-DF2, 29 differences between them of over 0.2 eV (0.87 on average) were 58% off, and 86% had the right sign. So rev-vdW-DF2 missed our pass mark (0.2 eV and 25%, with differences under 50% off and 85% right in sign). RPBE met it. Trends between faces are barely tested. No measured case had a halogen, a precursor or a large ligand, or was on Mo or a silicide.", "A random 162 steps were searched again on PET-MAD alone, about three times as hard and from another seed. In rev-vdW-DF2 its top was over 0.1 eV lower (about 14% of a typical barrier) in 24, and that much higher in 11. Only 10 of the lower ones were converged saddles that lead to the products, and those were at most 0.5 eV lower.", "As a test of the program alone, VASP made r²SCAN+rVV10 single points on the same structures for 1099 steps of smaller fragments without spin. Its barriers differed from our DFT code's by a mean 0.004 eV (0.6% of their mean size), and by at most 0.03."], "outcome": "The top is a saddle that was converged on DFT's forces, with a negative curvature along its mode. DFT relaxations from its two sides gave the structures before and after it. Those could stop at 0.05 eV/Å, so either may be a shelf and no true minimum.", "top_above_the_reactants_eV": {"rev-vdW-DF2": 0.86, "r²SCAN+rVV10": 0.96, "optB88-vdW": 0.91, "RPBE": 0.8, "range": "0.16 eV, 18% of their mean size (0.10 eV without RPBE)"}, "top_above_the_free_molecule_eV": {"rev-vdW-DF2": -1.47, "r²SCAN+rVV10": -1.75, "optB88-vdW": -1.43, "RPBE": 0.05, "range": "1.80 eV, 153% of their mean size (0.32 eV without RPBE)", "signs": "differ, but only by RPBE's"}, "reaction_energy_eV": {"rev-vdW-DF2": -0.48, "r²SCAN+rVV10": -0.59, "optB88-vdW": -0.51, "RPBE": -0.66, "range": "0.18 eV, 32% of their mean size (0.11 eV without RPBE)", "signs": "agree"}, "rates": {"about": "By transition-state theory, at kT/h over the highest in free energy of the top and the two sides, with no tunnelling, diffusion or count of equivalent paths. Where two fragments meet, a constant is per site, and is to be multiplied by both coverages. The adsorbate's atoms vibrate harmonically on a rigid slab, with imaginary modes and those under 50 cm⁻¹ raised to that, which understates the entropy of what is loosely bound.", "°C": [200, 300, 400], "forward": {"rev-vdW-DF2_zero_point_change_to_the_top_eV": -0.18, "rev-vdW-DF2_prefactor_over_the_top_at_300_°C_per_s": "2.3e+13", "log10_rate_constant_per_s": {"rev-vdW-DF2": [6.1, 7.4, 8.4], "r²SCAN+rVV10": [5.0, 6.5, 7.6], "optB88-vdW": [5.5, 6.9, 8.0], "RPBE": [6.7, 7.9, 8.8], "range": [1.7, 1.4, 1.2], "range_without_RPBE": [1.1, 0.9, 0.8]}}, "backward": {"rev-vdW-DF2_zero_point_change_to_the_top_eV": -0.09, "rev-vdW-DF2_prefactor_over_the_top_at_300_°C_per_s": "4.8e+12", "log10_rate_constant_per_s": {"rev-vdW-DF2": [-0.7, 1.7, 3.4], "r²SCAN+rVV10": [-3.0, -0.3, 1.7], "optB88-vdW": [-1.6, 0.9, 2.7], "RPBE": [-2.0, 0.6, 2.4], "range": [2.3, 2.0, 1.7], "range_without_RPBE": [2.3, 2.0, 1.7]}}, "from_the_gas": {"about": "Of an ideal gas that is trapped at every collision, and then either leaves or takes this step, on 15 sites a nm².", "collisions_per_site_and_s_at_10_Pa": [8700.0, 7900.0, 7300.0], "log10_chance_per_collision": {"rev-vdW-DF2": [0.0, 0.0, 0.0], "r²SCAN+rVV10": [0.0, 0.0, 0.0], "optB88-vdW": [0.0, 0.0, 0.0], "RPBE": [-6.0, -6.0, -6.0], "range": [6.0, 6.0, 6.0], "range_without_RPBE": [0.0, 0.0, 0.0]}}}, "in_rev-vdW-DF2": {"apart": {"HMe-amd*": "N to 1 Si; C to 1 Si; N to 1 Ni", "Me-amd*": "N to 1 Si (×2)", "H*": "H to 1 Si"}, "along_the_path": {"before": {"eV_against_the_top_on_the_structures_mesh": -0.24, "parting_N11–H12_Å": 1.04, "bonded": "N to 1 Si"}, "top": {"eV_against_the_top_on_the_structures_mesh": 0.0, "parting_N11–H12_Å": 1.35, "bonded": "N to 1 Si (×2); H to 1 Ni"}, "after": {"eV_against_the_top_on_the_structures_mesh": -0.73, "parting_N11–H12_Å": 2.66, "bonded": "N to 1 Si (×2); H to 1 Ni and 1 Si"}}, "at_the_top": {"bonds_to_the_slab_Å": {"N5–Si(s)": [1.87], "N11–Si(s)": [1.99], "H12–Ni(s)": [1.79]}, "own_bonds_Å": {"C1–N5": 1.47, "N5–C6": 1.33, "C6–C7": 1.5, "C6–N11": 1.39, "N11–H12": 1.35, "N11–C13": 1.48}, "bader_charge_e": -0.61, "bader_charges_e": {"C1": 0.3, "N5": -1.38, "C6": 0.94, "C7": 0.03, "N11": -1.22, "C13": 0.28}, "work_function_eV": {"clean": 5.01, "with_it": 3.46}, "d_band_centre_of_the_bonded_atoms_when_clean_eV": -1.77, "largest_move_of_a_slab_atom_Å": 0.17, "wavenumbers_cm-1": "1101i 54 100 112 139 154 221 229 258 266 283 360 402 436 499 562 602 794 910 925 948 1002 1018 1080 1104 1109 1127 1134 1304 1355 1369 1397 1405 1416 1422 1423 1435 1457 1493 2901 2910 2919 2962 2981 3011 3031 3031 3067", "structure_Å": "C1 0.00 0.00 2.62; H2 -0.92 0.56 2.84; H3 0.50 -0.29 3.55; H4 0.67 0.67 2.06; N5 -0.29 -1.17 1.78; C6 -0.82 -2.25 2.36; C7 -1.23 -2.21 3.80; H8 -1.54 -1.20 4.09; H9 -0.40 -2.52 4.46; H10 -2.07 -2.88 3.98; N11 -0.90 -3.43 1.64; H12 0.27 -3.78 1.07; C13 -1.33 -4.62 2.42; H14 -1.17 -5.51 1.79; H15 -0.73 -4.73 3.33; H16 -2.41 -4.56 2.64; Si(s) 0.25 -0.93 0.01; Si(s) -1.91 -3.38 -0.07; Ni(s) 1.62 -4.33 0.01"}}, "notes": ["No barrier was sought between the gas and its adsorbed state."], "run_times": ["a search for a fragment's poses with the learned potential PET-MAD (96 atoms): 665 s on 16 vCPUs (Intel Xeon).", "a search for a step's saddles with the learned potential PET-MAD (96 atoms): 1,540 s on 16 vCPUs (AMD EPYC).", "rev-vdW-DF2 search for a saddle and its ends in our DFT code, with the learned potential PET-MAD choosing the steps, 2 runs (96 atoms): 473 to 704 s each on 16 vCPUs (AMD EPYC, Intel Xeon).", "rev-vdW-DF2 relaxation of a slab in our DFT code (80 atoms): 40 s on 16 vCPUs (Intel Xeon).", "rev-vdW-DF2 single point on a slab in our DFT code, with a search for lower electronic states, 3 runs (80 to 96 atoms): 38 to 565 s each on 16 vCPUs (Intel Xeon).", "r²SCAN+rVV10 single point on a slab in our DFT code, with a search for lower electronic states, 2 runs (80 to 96 atoms): 193 to 477 s each on 16 vCPUs (Intel Xeon).", "optB88-vdW single point on a slab in our DFT code, with a search for lower electronic states, 2 runs (80 to 96 atoms): 35 to 72 s each on 16 vCPUs (AMD EPYC, Intel Xeon).", "RPBE single point on a slab in our DFT code, with a search for lower electronic states, 2 runs (80 to 96 atoms): 28 to 44 s each on 16 vCPUs (AMD EPYC, Intel Xeon).", "searches for saddles and their ends with a learned potential, and not DFT (96 atoms): 23 s on one shared H100.", "rev-vdW-DF2 force constants of an adsorbate by finite differences in our DFT code, 3 runs (96 atoms): 575 to 1,233 s each on 16 vCPUs (AMD EPYC, Intel Xeon)."]}